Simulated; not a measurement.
{"material": "TiN on CdTe(001)", "family": "semiconductors under one contact", "design": {"semiconductor": "CdTe", "face": "(001)", "contact": "TiN"}, "name": "TiN on CdTe(001)", "semiconductor": "CdTe", "semiconductor_face": "(001)", "contact": "TiN", "contact_structure": "rock salt", "contact_space_group": "Fm-3m", "spin": "none, so any magnetic order is left out", "terminating_element": null, "segregated_element": null, "method": "Periodic cells of alternating semiconductor and contact, each with two interfaces and its own orientation of the contact, which takes the strain. The learned potential PET-MAD chose each cell's endings and arrangement. Our DFT code then relaxed all but the semiconductor's middle in r²SCAN (PAW, 480 eV). A barrier joins r²SCAN's Fermi level to the bulk's HSE06 band edges through the electrostatic potential in that middle, with spin–orbit coupling in the valence edge. It and the interface energy are means of the cell's two interfaces. The interface energy is against the bulk semiconductor and the strained contact, whose strain energy is the learned potential's, at the chemical potentials given, which are in the middle of any range that is left free, and against the pure element for any added atoms. That with no reservoir has each cell at the potentials that favour it least, of those that the two crystals allow. A relaxation has settled once its forces are under 0.12 eV/Å and the next step promises under 0.03 eV, or once they are under 0.35 eV/Å and two steps have gained under 0.03 eV.", "check_against_measurements": {"summary": "The calculated electron barriers were compared with 84 published values, for cleanly laid metals and a few silicides on 16 semiconductors, and their difference between two semiconductors under one contact was 0.42 eV off (root mean square), or 0.38 eV without two partly finished cases. Diamond, SiC, GaN and ZnO were then set aside, as their barriers had been 0.6 to 1.2 eV off in separate checks of changing the contact, and on the other eleven it was 0.30 eV off, against 0.58 eV for predicting none, with barriers that were 0.16 eV too low on average, and nearly 0.4 eV on ZnS, ZnTe and CdTe. The difference between two contacts on one III–V crystal was worse than predicting none, and so was that between two nitrides or other such compounds on Si or Ge. On Ge, counting a later comparison, six of the seven contacts that were calculated under 0.35 eV measure 0.49 to 0.60. The ordered alloys, InAs, GaSb, AlSb, AlP, BP, BAs, BeTe, CdSe, the polar faces of CdS, compound contacts on any of these but Si and Ge, hole barriers, interface energies and the effect of changing the face are unchecked.", "properties": {"electron barrier": {"bar": "missed, with an error in a change of 0.42 eV, against a bar of 0.40 and 1.50 for predicting no change, once two partly finished cases are counted", "least_change_taken_as_resolved": "0.45 eV"}}, "failed": {"a barrier's change between two contacts on one III–V crystal": "an error in a change of 0.22 eV, against a bar of 0.40 and 0.17 for predicting no change", "a barrier's change between two nitrides or other such compounds on Si or Ge": "an error in a change of 0.36 eV, against a bar of 0.40 and 0.26 for predicting no change"}}, "notes": ["with one cell, the barrier is that of the arrangement found, and another search could give a different one", "every interface is clean and at 0 K; the search lets the outer 3 to 4 Å of each crystal mix, which for a reactive metal can take up most or all of the contact, as that may be only 11 Å thick", "the search is short and can miss the lowest arrangement, and the barriers have no image lowering or band bending", "the k-mesh is shifted to leave out the zone's centre, so states at a band's very edge aren't sampled; a negative barrier means that the Fermi level lies in the band, and its size is rough", "VASP supplied the band edges' small steps from the k-mesh to the true extrema, and the spin–orbit shift"], "caution": "Some of these results are doubtful; see the notes after them.", "electron_barrier_eV": 0.38, "hole_barrier_eV": 0.86, "hse06_band_gap_eV": 1.24, "interface_energy_J_per_m2": 1.19, "interface_energy_with_no_reservoir_J_per_m2": 1.61, "values_are": "means over the cells", "cells_without_a_result": 0, "barrier_standard_error_eV": 0.14, "barrier_standard_error_is": "from the 0.14 eV by which such a contact's cells usually scatter", "chemical_potentials_against_the_elements_eV": {"Cd": -0.57, "Te": -0.57, "Ti": -1.95, "N": -1.95}, "cells": [{"contact_face": "(100)", "contact_strains_percent": [-2.0, -2.0], "area_angstrom2": 43.0, "formula": "Cd14N35Te18Ti35", "electron_barrier_eV": 0.38, "hole_barrier_eV": 0.86, "interface_energy_J_per_m2": 1.19, "k_mesh": [4, 4, 1], "largest_force_eV_per_angstrom": 0.117, "relaxation_settled": true, "thickest_mixed_layer_angstrom": 0.0, "contact_atoms": 70, "contact_atoms_over_3.6_angstrom_from_the_semiconductors": 54, "structure_from_the_learned_potential": {"lattice_angstrom": [[4.639, 4.639, 0.0], [-4.639, 4.639, 0.0], [-1.89, -0.897, 41.702]], "species": ["N", "Ti", "Ti", "N", "N", "N", "N", "Ti", "Ti", "Ti", "Ti", "N", "N", "Ti", "Ti", "Ti", "Ti", "N", "N", "N", "Te", "Te", "Te", "Cd", "Cd", "Te", "Te", "Cd", "Cd", "Te", "Te", "Cd", "Cd", "Te", "Te", "Cd", "Cd", "Te", "Te", "Cd", "Cd", "Te", "Te", "Cd", "Cd", "Te", "Te", "Cd", "Cd", "Te", "Te", "Te", "N", "N", "N", "Ti", "Ti", "Ti", "Ti", "N", "N", "Ti", "Ti", "Ti", "Ti", "N", "N", "Ti", "N", "N", "Ti", "N", "N", "N", "N", "N", "N", "Ti", "Ti", "Ti", "Ti", "Ti", "N", "N", "N", "N", "N", "Ti", "Ti", "Ti", "Ti", "Ti", "N", "N", "N", "N", "N", "Ti", "Ti", "Ti", "Ti", "Ti"], "cartesian_positions_angstrom": [[0.008, 4.619, -16.575], [-1.862, 3.694, -16.606], [1.873, 5.547, -16.607], [0.934, 7.402, -16.539], [-2.777, 5.548, -16.535], [2.793, 3.689, -16.535], [-0.918, 1.836, -16.538], [-0.926, 6.49, -16.582], [0.939, 2.751, -16.582], [4.645, 4.62, -16.563], [0.007, 4.619, -14.574], [-1.836, 3.716, -14.508], [1.851, 5.522, -14.509], [-2.771, 5.543, -14.424], [-0.939, 1.852, -14.431], [0.954, 7.386, -14.425], [2.786, 3.696, -14.421], [-0.9, 6.478, -14.394], [0.915, 2.762, -14.392], [4.647, 4.62, -14.359], [2.309, 6.946, -11.785], [-2.371, 5.28, -11.476], [2.394, 3.95, -11.479], [0.02, 4.648, -9.918], [0.001, 0.002, -9.8], [-0.033, 2.352, -8.201], [0.047, 6.932, -8.192], [-2.308, 2.319, -6.523], [2.325, 2.318, -6.588], [-2.32, 4.639, -4.92], [2.32, 4.639, -4.92], [4.639, 4.639, -3.28], [0.0, 4.639, -3.28], [0.0, 2.32, -1.64], [0.0, 6.959, -1.64], [2.32, 6.959, 0.0], [2.32, 2.32, 0.0], [-2.32, 4.639, 1.64], [2.32, 4.639, 1.64], [4.639, 4.639, 3.28], [0.0, 4.639, 3.28], [0.0, 2.32, 4.92], [0.0, 6.959, 4.92], [2.322, 6.948, 6.522], [2.319, 2.323, 6.589], [-2.352, 4.595, 8.188], [2.353, 4.677, 8.206], [-0.0, 4.647, 9.795], [0.02, 9.241, 9.928], [0.607, 2.372, 11.48], [-0.723, 6.879, 11.478], [-2.34, 2.363, 11.785], [-0.03, 4.65, 14.364], [2.751, 3.743, 14.394], [-2.812, 5.558, 14.399], [-0.954, 6.511, 14.424], [1.842, 5.596, 14.436], [-1.903, 3.705, 14.434], [0.893, 2.789, 14.435], [0.872, 7.445, 14.511], [-0.934, 1.854, 14.514], [4.608, 4.649, 14.578], [-0.033, 4.65, 16.563], [2.738, 3.717, 16.584], [-2.801, 5.582, 16.584], [1.826, 5.574, 16.542], [-0.96, 6.503, 16.538], [0.895, 7.421, 16.611], [-1.887, 3.722, 16.543], [0.899, 2.795, 16.541], [-0.958, 1.877, 16.611], [4.609, 4.648, 16.578], [-0.957, 1.866, 18.742], [2.752, 3.72, 18.73], [-2.813, 5.577, 18.73], [0.897, 7.431, 18.74], [-0.03, 4.648, 18.72], [-0.961, 6.504, 18.674], [-1.886, 3.722, 18.683], [1.822, 5.579, 18.683], [0.898, 2.796, 18.673], [4.608, 4.65, 18.686], [1.827, 5.575, 20.852], [0.9, 2.793, 20.852], [4.61, 4.649, 20.858], [-0.958, 6.505, 20.849], [-1.884, 3.722, 20.85], [-2.813, 5.579, 20.855], [0.898, 7.434, 20.854], [-0.03, 4.651, 20.851], [-0.958, 1.867, 20.856], [2.753, 3.723, 20.857], [-0.028, 4.649, 22.963], [-0.956, 1.866, 22.977], [2.755, 3.722, 22.984], [-2.812, 5.579, 22.976], [0.899, 7.434, 22.965], [4.608, 4.654, 23.037], [-0.957, 6.509, 23.025], [-1.885, 3.724, 23.023], [1.826, 5.577, 23.026], [0.9, 2.794, 23.035]]}, "structure_relaxed_in_r2scan": {"lattice_angstrom": [[4.639, 4.639, 0.0], [-4.639, 4.639, 0.0], [-1.879, -0.909, 41.712]], "species": ["N", "Ti", "Ti", "N", "N", "N", "N", "Ti", "Ti", "Ti", "Ti", "N", "N", "Ti", "Ti", "Ti", "Ti", "N", "N", "N", "Te", "Te", "Te", "Cd", "Cd", "Te", "Te", "Cd", "Cd", "Te", "Te", "Cd", "Cd", "Te", "Te", "Cd", "Cd", "Te", "Te", "Cd", "Cd", "Te", "Te", "Cd", "Cd", "Te", "Te", "Cd", "Cd", "Te", "Te", "Te", "N", "N", "N", "Ti", "Ti", "Ti", "Ti", "N", "N", "Ti", "Ti", "Ti", "Ti", "N", "N", "Ti", "N", "N", "Ti", "N", "N", "N", "N", "N", "N", "Ti", "Ti", "Ti", "Ti", "Ti", "N", "N", "N", "N", "N", "Ti", "Ti", "Ti", "Ti", "Ti", "N", "N", "N", "N", "N", "Ti", "Ti", "Ti", "Ti", "Ti"], "cartesian_positions_angstrom": [[-0.002, 4.632, -16.572], [-1.87, 3.706, -16.566], [1.864, 5.558, -16.564], [0.924, 7.414, -16.556], [-2.785, 5.56, -16.564], [2.781, 3.704, -16.56], [-0.926, 1.85, -16.555], [-0.934, 6.504, -16.539], [0.933, 2.762, -16.534], [4.637, 4.63, -16.532], [-0.001, 4.631, -14.54], [-1.845, 3.724, -14.528], [1.845, 5.541, -14.522], [-2.788, 5.56, -14.437], [-0.946, 1.86, -14.436], [0.94, 7.403, -14.421], [2.784, 3.702, -14.407], [-0.915, 6.488, -14.425], [0.91, 2.773, -14.413], [4.637, 4.631, -14.393], [2.201, 6.992, -11.797], [-2.347, 5.184, -11.471], [2.433, 3.822, -11.467], [0.101, 4.671, -9.933], [-0.031, 0.013, -9.799], [-0.039, 2.366, -8.209], [0.049, 6.938, -8.181], [-2.307, 2.32, -6.524], [2.317, 2.317, -6.588], [-2.32, 4.639, -4.92], [2.32, 4.639, -4.92], [4.639, 4.639, -3.28], [0.0, 4.639, -3.28], [0.0, 2.32, -1.64], [0.0, 6.959, -1.64], [2.32, 6.959, 0.0], [2.32, 2.32, 0.0], [-2.32, 4.639, 1.64], [2.32, 4.639, 1.64], [4.639, 4.639, 3.28], [0.0, 4.639, 3.28], [0.0, 2.32, 4.92], [0.0, 6.959, 4.92], [2.321, 6.944, 6.528], [2.314, 2.331, 6.593], [-2.332, 4.593, 8.173], [2.388, 4.682, 8.222], [0.03, 4.694, 9.797], [0.067, 9.131, 9.96], [0.53, 2.344, 11.463], [-0.901, 6.823, 11.459], [-2.275, 2.503, 11.805], [-0.024, 4.652, 14.385], [2.758, 3.741, 14.407], [-2.806, 5.565, 14.422], [-0.954, 6.505, 14.389], [1.844, 5.599, 14.431], [-1.889, 3.71, 14.405], [0.904, 2.798, 14.434], [0.885, 7.444, 14.51], [-0.929, 1.854, 14.521], [4.614, 4.651, 14.528], [-0.025, 4.651, 16.526], [2.746, 3.719, 16.526], [-2.79, 5.582, 16.533], [1.834, 5.578, 16.545], [-0.951, 6.508, 16.548], [0.901, 7.427, 16.554], [-1.88, 3.725, 16.55], [0.905, 2.796, 16.556], [-0.948, 1.88, 16.556], [4.616, 4.652, 16.564], [-0.951, 1.869, 18.711], [2.76, 3.725, 18.707], [-2.809, 5.576, 18.703], [0.904, 7.435, 18.711], [-0.024, 4.651, 18.702], [-0.954, 6.504, 18.721], [-1.873, 3.725, 18.725], [1.825, 5.579, 18.714], [0.909, 2.798, 18.734], [4.614, 4.65, 18.729], [1.832, 5.577, 20.85], [0.904, 2.795, 20.85], [4.615, 4.652, 20.853], [-0.953, 6.508, 20.847], [-1.88, 3.724, 20.858], [-2.806, 5.579, 20.851], [0.901, 7.434, 20.849], [-0.022, 4.651, 20.854], [-0.951, 1.868, 20.849], [2.757, 3.723, 20.859], [-0.025, 4.651, 22.99], [-0.954, 1.868, 23.001], [2.759, 3.723, 23.006], [-2.807, 5.58, 23.0], [0.903, 7.435, 22.99], [4.612, 4.656, 22.975], [-0.954, 6.512, 22.977], [-1.88, 3.721, 22.99], [1.834, 5.574, 22.986], [0.904, 2.794, 22.963]]}}], "notes_on_the_results": {"notes": ["in cell 1 the two interfaces together are rich in the semiconductor's anions, as the search could choose among a face's endings and add atoms; a real contact with fewer to draw on could have another barrier", "the search could add or remove atoms at the chemical potentials given, as if from a reservoir, and the interface energy includes what that gained; had the two crystals been their only source, with pure elements left over, the same cells would give 1.61 J/m², or less if those elements reacted in turn", "the calculated gap is 0.2 to 0.4 eV narrower than the measured one"]}, "run_times": ["structure search with the learned potential PET-MAD, 3 runs (90 to 184 atoms): 649 to 929 s each on 16 vCPUs (AMD EPYC).", "r²SCAN relaxation in our DFT code (102 atoms): 129 s on 16 vCPUs (AMD EPYC).", "r²SCAN single point in our DFT code (102 atoms): 313 s on 16 vCPUs (Intel Xeon)."]}